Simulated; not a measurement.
{"formula": "Rb2SrAg2H6", "space_group": "R-3m", "property": "band gap", "method": {"name": "HSE06, without phonons or spin–orbit coupling, but for the values that name the coupling", "program": "dft", "known_error": "In our tests on 80 compounds of Cu or Ag, HSE06 missed the measured gap by 0.35 eV on average, and was usually too narrow."}, "notes": ["Coordinates of k are in the reciprocal axes of the conventional cell."], "structure": {"cell": {"a": 6.189, "c": 19.272}, "sites": [["Rb", "6c", 0, 0, 0.2134], ["Sr", "3a", 0, 0, 0], ["Ag", "6c", 0, 0, 0.4184], ["H", "18h", 0.1659, 0.8341, 0.5815]], "relaxed_in": "r²SCAN", "starting_structure": "a calculated one from the Alexandria database"}, "values": {"band_gap_eV": 2.83, "gap_type": "indirect", "valence_top_at": "zone-boundary point k = (0, 0, 1.5)", "conduction_bottom_at": "Γ", "least_direct_gap_eV": 3.21, "least_direct_gap_at": "zone-boundary point k = (0, 0, 1.5)", "band_gap_with_spin_orbit_eV": 2.79}, "ground_state": {"method": "r²SCAN", "program": "dft", "energy_above_hull_meV_per_atom": 50, "band_gap_eV": 2.18, "magnetic_order": "none"}, "notes_on_the_results": {"notes": ["The gap with spin–orbit coupling is HSE06's, less the 0.04 eV that the coupling takes from the gap in r²SCAN on this structure.", "The remaining notes are on the crystal's structure and ground state.", "The crystal's relaxation began in space group C2/m with 11 atoms in the primitive cell, and ended within 0.03 Å of the higher symmetry of space group R-3m."]}, "run_times": {"this_property": ["HSE06 single point with band energies (11 atoms, 45 k-points, bands at 5 k-points): 20 s on 16 vCPUs (Intel Xeon).", "r²SCAN+SOC single point with band energies (11 atoms, 45 k-points, with a search for the band edges over many further k-points): 16 s on 16 vCPUs (Intel Xeon).", "Together these used 9.6 vCPU-minutes.", "Of these, the runs added for a study of the band edges with spin–orbit coupling (methods run: r²SCAN+SOC) used 4.3 vCPU-minutes.", "A calculation may also rest on runs that weren't added for it."]}}